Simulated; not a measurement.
{"formula": "K2MgSnTe4", "space_group": "I-42m", "property": "lattice thermal conductivity", "of": {"temperature_K": 300}, "method": {"name": "the phonons' Boltzmann equation with three-phonon, four-phonon and isotope scattering, and wave-like tunnelling between branches, on forces from r²SCAN+rVV10", "program": "The DFT code, phono3py 4.13 and FourPhonon 1.3, with our own scripts for the force constants", "known_error": "In our test of r²SCAN near 300 K on 44 crystals that are bonded in three dimensions, it lay typically 13% above single crystals' measured values and 50% above polycrystals', and one in ten was off by a factor of 2."}, "notes": ["The crystal is taken as perfectly ordered, and any mixing of its elements on one kind of site, as in a solid solution, would usually lower the conductivity, and greatly if their masses differ widely.", "The conductivity is a mean over directions, for the perfect lattice as it is at 0 K, whether or not that survives to this temperature.", "The force constants were fitted to the forces in 140 randomly displaced supercells, with Born charges found by perturbation theory with r²SCAN.", "The strongest bonds set the cubic forces' share, which says little of a loosely held atom.", "The carriers' medians are weighted by the heat that each mode carries, and that of the free path needn't be the product of the other two. These medians follow whichever modes still carry the heat, so more scattering can raise them.", "The carriers' speed along a direction is only its part that way, and the figures that name no direction are of the mean.", "Branches are counted from the lowest at each wavevector.", "The phonons' mesh has 1,458 wavevectors, and a listed mode's share of the heat is that of all its equivalent wavevectors together. The modes nearest Γ also stand for the longer waves that the mesh misses, so their shares, and those of the lowest frequencies, depend on the mesh.", "Tunnelling between branches is in the conductivity, and is left out of the shares of the heat and of the medians.", "Wavevectors q are in the reciprocal axes of the conventional cell.", "The values leave out spin–orbit coupling.", "The remaining notes are on the crystal's structure and ground state.", "The gap in r²SCAN+rVV10 is typically 20 to 30% too narrow, by our tests.", "With spin–orbit coupling a gap in r²SCAN+rVV10 is usually too narrow, so it needn't be nearer the real one than the gap without."], "values": {"conductivity_W_per_m_K": 1.3, "conductivity_by_axis_W_per_m_K": {"a": 0.9, "b": 0.9, "c": 2.0}, "isotopically_pure_conductivity_W_per_m_K": 1.3, "conductivity_in_100_nm_grains_W_per_m_K": 0.94, "conductivity_by_axis_within_one_100_nm_grain_W_per_m_K": {"a": 0.65, "b": 0.65, "c": 1.5}, "frequency_below_which_heat_is_carried_in_100_nm_grains_cm-1": {"50%": 37, "90%": 92}, "percent_of_heat_by_the_lowest_three_branches_in_100_nm_grains": 70, "lattice_thermal_diffusivity_mm2_per_s": 1.1, "isochoric_heat_capacity_MJ_per_m3_K": 1.19, "heat_carriers": {"median_free_path_nm": 21, "median_speed_km_per_s": 1.6, "median_lifetime_ps": 12, "percent_of_heat_capacity_that_carries_half_the_heat": 1.4}, "heat_carriers_along_the_best_direction": {"median_speed_km_per_s": 1.2, "median_lifetime_ps": 9.7, "percent_of_heat_capacity_that_carries_half_the_heat": 1.4}, "heat_carriers_along_the_worst_direction": {"median_speed_km_per_s": 1.1, "median_lifetime_ps": 16, "percent_of_heat_capacity_that_carries_half_the_heat": 0.51}, "frequency_below_which_heat_is_carried_cm-1": {"50%": 31, "90%": 81}, "percent_of_heat_by_frequency_cm-1": {"0 to 20": 27, "20 to 40": 40, "40 to 60": 17, "60 to 80": 6, "80 to 100": 4, "100 to 120": 2, "over 120": 3}, "percent_of_heat_by_branch": {"1": 20, "2": 26, "3": 31, "4": 2, "5": 3, "6": 1, "7 to 24": 17}, "modes_that_carry_the_most_heat": [{"branch": 3, "at": "q = (0, 0, 1/9)", "equivalent_wavevectors": 2, "frequency_cm-1": 18, "speed_km_per_s": 3.5, "lifetime_ps": 110, "percent_of_heat": 4.8}, {"branch": 3, "at": "q = (1/9, 0, 0)", "equivalent_wavevectors": 4, "frequency_cm-1": 12, "speed_km_per_s": 2.8, "lifetime_ps": 69, "percent_of_heat": 3.1}, {"branch": 3, "at": "q = (1/9, 0, 1/9)", "equivalent_wavevectors": 8, "frequency_cm-1": 20, "speed_km_per_s": 3.1, "lifetime_ps": 27, "percent_of_heat": 2.9}, {"branch": 2, "at": "q = (1/9, 0, 1/9)", "equivalent_wavevectors": 8, "frequency_cm-1": 13, "speed_km_per_s": 1.9, "lifetime_ps": 67, "percent_of_heat": 2.8}, {"branch": 2, "at": "q = (1/9, 1/9, 1/9)", "equivalent_wavevectors": 8, "frequency_cm-1": 16, "speed_km_per_s": 1.9, "lifetime_ps": 62, "percent_of_heat": 2.2}, {"branch": 2, "at": "q = (2/9, 1/9, 1/9)", "equivalent_wavevectors": 16, "frequency_cm-1": 20, "speed_km_per_s": 1.8, "lifetime_ps": 30, "percent_of_heat": 1.6}, {"branch": 3, "at": "q = (1/9, 0, 2/9)", "equivalent_wavevectors": 8, "frequency_cm-1": 36, "speed_km_per_s": 3.0, "lifetime_ps": 21, "percent_of_heat": 1.6}, {"branch": 1, "at": "q = (1/9, 0, 0)", "equivalent_wavevectors": 4, "frequency_cm-1": 7, "speed_km_per_s": 1.7, "lifetime_ps": 78, "percent_of_heat": 1.3}], "heat_capacity_weighted_anharmonic_linewidth_percent_of_frequency": 2.3, "cubic_forces_at_classical_thermal_displacements_percent_of_harmonic": 22, "four_phonon_percent_of_heat_carrying_phonons_scattering": 11, "tunnelling_percent_of_conductivity": 5}, "structure": {"cell": {"a": 8.612, "c": 7.274}, "sites": [["K", "4c", 0, 0.5, 0], ["Mg", "2a", 0, 0, 0], ["Sn", "2b", 0, 0, 0.5], ["Te", "8i", 0.1754, 0.1754, 0.2571]], "relaxed_in": "r²SCAN+rVV10", "starting_structure": "a calculated one, made by putting other elements into a structure from the Materials Project or the Crystallography Open Database and relaxing it with the learned potential PET-OMat"}, "ground_state": {"method": "r²SCAN+rVV10", "program": "dft", "energy_above_hull_meV_per_atom": 0, "magnetic_order": "none"}, "notes_on_the_results": {"notes": ["The conductivity would be 13% higher without four-phonon scattering, and unchanged in the relaxation-time approximation.", "Our own correction for the longest sound waves, which phono3py's mesh samples poorly, gives 10% of the conductivity.", "The grains' walls are taken to scatter every phonon. The conductivity in grains includes 0.06 W/(m K) of tunnelling, which was calculated again with the walls' scattering added to the modes' widths. The values by axis within one grain include tunnelling.", "Tunnelling isn't calculated again for the mean values without four-phonon scattering and with one isotope of each element, but is held at 0.06 W/(m K).", "By the fitted force constants, the lowest optical mode at Γ is 56 cm⁻¹, with 74% of its kinetic energy on Te and 11% on Sn; and the lowest mode of the waves that double the cell, at q = (1/2, 1/2, 0), is 34 cm⁻¹, moving the atoms mostly along c, with 74% of its kinetic energy on Te and 19% on Sn. Under 40 cm⁻¹ the fit can be off by tens of cm⁻¹, and can hide a weak instability. A mode can be low because its atoms are heavy, so these shares needn't show which atom is held most loosely.", "A separate calculation of its harmonic spectrum, by frozen waves, found no imaginary mode at its own wavevectors."]}, "run_times": {"this_property": ["Drawing of randomly displaced supercells: 1 s on 4 vCPUs (AMD EPYC).", "r²SCAN+rVV10 single point, 118 runs: from 5 s (32 atoms, 6 k-points) to 36 s (40 atoms, 9 k-points) on 16 vCPUs, summing to 35 min.", "r²SCAN+rVV10 single point, 26 runs (24 atoms): from 28 s to 77 s (both of those: 9 k-points) on 4 vCPUs (Intel Xeon), summing to 23 min.", "r²SCAN DFPT permittivity and Born charges with their ground state (8 atoms, 5×5×5 k-mesh, further k-points of its own for the field's response): 46 s on 16 vCPUs (Intel Xeon).", "phono3py and FourPhonon, phonon Boltzmann transport with three-phonon scattering and randomly sampled four-phonon processes, after a fit of force constants to given forces (8 atoms, 1,458 three-phonon q-points): 3.2 min on 16 vCPUs (Intel Xeon).", "Together these used 12 vCPU-hours."]}}